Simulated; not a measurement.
{"formula": "BaTa2N4", "space_group": "Cc", "property": "elastic stiffness", "method": {"name": "r²SCAN, from the stresses under strains of about 1% with the atoms relaxed, at 0 K", "program": "dft", "known_error": "In our tests of r²SCAN on semiconductors and insulators without moments, the bulk modulus was typically 6% from the measured one (167 crystals), and the shear modulus 4%, mostly too high (57)."}, "notes": ["The constants are the independent ones, in Voigt's notation, with x along a and y in the plane of a and b.", "The first three moduli are a polycrystal's, as Hill's means of Reuss's and Voigt's bounds, and they give the sound speeds and the Debye temperature. The hydrostatic bulk modulus is a single crystal's, in the limit of zero pressure. The minimum conductivity is Cahill's estimate of what vibrations alone would carry in the same solid fully disordered, at high temperature, and isn't the crystal's.", "An elastically stable crystal can still have unstable vibrations.", "The values leave out spin–orbit coupling.", "The remaining notes are on the crystal's structure and ground state.", "The gap in r²SCAN is typically 20 to 30% too narrow, by our tests."], "caution": "Some of these results are doubtful; see the notes after them.", "structure": {"cell": {"a": 8.543, "b": 13.991, "c": 6.14, "beta": 132.33}, "sites": [["Ba", "4a", 0, 0.1111, 0], ["Ta", "4a", 0.0827, 0.4337, 0.7185], ["Ta", "4a", 0.266, 0.2245, 0.7566], ["N", "4a", 0.0222, 0.2399, 0.3421], ["N", "4a", 0.1903, 0.4821, 0.5446], ["N", "4a", 0.2236, 0.3175, 0.9411], ["N", "4a", 0.2824, 0.0967, 0.9079]], "relaxed_in": "r²SCAN", "starting_structure": "a calculated one from the Alexandria database"}, "values": {"bulk_modulus_GPa": 37.2, "shear_modulus_GPa": 19.3, "young_modulus_GPa": 49.3, "poisson_ratio": 0.28, "elastically_stable": true, "elastic_constants_GPa": {"C11": 80.0, "C12": 35.6, "C13": 51.9, "C22": 45.3, "C23": 17.3, "C33": 58.5, "C44": 32.9, "C55": 32.9, "C66": 25.3, "C15": 4.8, "C25": -3.7, "C35": -0.2, "C46": -0.2}, "density_g_per_cm3": 6.8, "hydrostatic_bulk_modulus_GPa": 30.8, "bulk_modulus_bounds_GPa": [30.8, 43.7], "shear_modulus_bounds_GPa": [15.0, 23.5], "universal_anisotropy_index": 3.2, "bulk_over_shear_modulus": 1.93, "young_moduli_along_x_y_z_GPa": [22.3, 26.7, 23.1], "linear_compressibilities_along_x_y_z_per_TPa": [-11.5, 23.7, 20.3], "longitudinal_sound_speed_km_per_s": 3.04, "transverse_sound_speed_km_per_s": 1.68, "mean_sound_speed_km_per_s": 1.88, "debye_temperature_K": 208, "minimum_lattice_thermal_conductivity_W_per_m_K": 0.49}, "ground_state": {"method": "r²SCAN", "program": "dft", "energy_above_hull_meV_per_atom": 34, "magnetic_order": "none"}, "notes_on_the_results": {"notes": ["The crystal is so anisotropic that its polycrystal's moduli are only a rough guide.", "The remaining notes are on the crystal's structure and ground state.", "The crystal lies 34 meV per atom above another structure of this formula, one from the Materials Project in space group Pa-3."]}, "run_times": {"this_property": ["r²SCAN relaxation in a fixed cell for the elastic constants, 9 runs (14 atoms, 75 k-points): from 7 s (3 steps) to 23 s (5 steps) on 16 vCPUs (AMD EPYC), summing to 2.7 min."]}}